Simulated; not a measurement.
{"formula": "Bi7O5F11", "space_group": "C2", "property": "surface energy and band edges", "of": {"face": "(1 1 0)", "terminations": ["F, with F at 0.47 Å beneath it as cut", "F, with BiF at 0.62 Å beneath it as cut"]}, "method": {"name": "r²SCAN on a slab", "program": "dft"}, "notes": ["The cut isn't flat, but goes round some atoms.", "The slab's two sides differ, so its energy and stress are their means, and any pair of numbers is in the order of the terminations.", "The slab is bare and stoichiometric. A learned potential (PET-OMat) chose its cut.", "The values leave out spin–orbit coupling.", "The remaining notes are on the crystal's structure and ground state.", "With spin–orbit coupling a gap in r²SCAN is usually too narrow, so it needn't be nearer the real one than the gap without."], "caution": "Some of these results are doubtful; see the notes after them.", "values": {"mean_surface_energy_J_per_m2": null, "ionisation_energy_eV": null, "electron_affinity_eV": null}, "structure": {"cell": {"a": 13.547, "b": 5.536, "c": 9.178, "beta": 95.73}, "sites": [["Bi", "2a", 0, 0, 0], ["Bi", "4c", 0.0693, 0.6078, 0.7119], ["Bi", "4c", 0.1251, 0.0232, 0.4206], ["Bi", "4c", 0.193, 0.5953, 0.1392], ["O", "2b", 0, 0.8096, 0.5], ["O", "4c", 0.0573, 0.8233, 0.2257], ["O", "4c", 0.107, 0.7295, 0.9499], ["F", "2b", 0, 0.3037, 0.5], ["F", "4c", 0.0578, 0.3321, 0.2169], ["F", "4c", 0.1418, 0.972, 0.6918], ["F", "4c", 0.179, 0.2434, 0.981], ["F", "4c", 0.1894, 0.6587, 0.4643], ["F", "4c", 0.2439, 0.9671, 0.2419]], "relaxed_in": "r²SCAN", "starting_structure": "a measured one from the Crystallography Open Database", "slab": {"atoms": 92, "thickness_A": 20.5, "surface_cell": {"a": 7.32, "b": 9.18, "gamma": 95.3}}}, "ground_state": {"method": "r²SCAN", "program": "dft", "energy_above_hull_meV_per_atom": 0, "magnetic_order": "none"}, "notes_on_the_results": {"notes": ["As cut, the slab has an electric field inside, from a polar cut or from charge that passes between its sides, and it wasn't relaxed. Another termination of this face needn't have one. Such a field tilts a slab's levels, and makes its energy depend on its thickness. So its figures are unreliable, and none is given as a value.", "The cut breaks 15.0 Bi–F (2.43 to 2.80 Å) bonds per nm², besides 1.5 Bi–F (2.73 Å) contacts, for the two new faces together.", "The remaining notes are on the crystal's structure and ground state.", "Without spin–orbit coupling, a wide gap in r²SCAN of an oxide of Bi is typically within about 10% of the measured edge of absorption."], "on_the_method": {"known_error": "None applies, since it gives no value."}}, "run_times": {"this_property": ["The learned potential PET-OMat, first guess at the structure, which DFT may not use (23 atoms): 11 s on 4 vCPUs (AMD EPYC).", "The learned potential PET-OMat, screening and relaxations of candidate slabs, 6 runs: from 69 s (at most 128 atoms, 1 face) to 11 min (at most 128 atoms, 18 faces) on 16 vCPUs (AMD EPYC), summing to 21 min.", "r²SCAN single point, 11 runs: from 12 s (23 atoms, 54 k-points) to 7.8 min (92 atoms, 50 k-points, cell with vacuum) on 16 vCPUs (AMD EPYC), summing to 19 min.", "r²SCAN single point, 5 runs: from 23 s (23 atoms, 48 k-points) to 41 s (46 atoms, 6 k-points, cell with vacuum) on 4 vCPUs (AMD EPYC), summing to 2.7 min.", "r²SCAN relaxation in a fixed cell, 2 runs (6 k-points, cell with vacuum): 21 s (46 atoms, 6 steps) and 35 s (69 atoms, 5 steps) on 16 vCPUs (AMD EPYC).", "r²SCAN single point with band energies (69 atoms, 12 k-points, bands at 18 k-points, cell with vacuum): 77 s on 16 vCPUs (AMD EPYC).", "r²SCAN single point with band energies, 2 runs (23 atoms, bands at 1 k-point): 14 s (24 k-points) and 16 s (30 k-points) on 4 vCPUs (AMD EPYC).", "HSE06 single point with band energies (23 atoms, 24 k-points, bands at 5 k-points): 61 s on 16 vCPUs (AMD EPYC).", "HSE06 single point (46 atoms, 6 k-points, cell with vacuum): 84 s on 16 vCPUs (AMD EPYC).", "Together these used 12 vCPU-hours.", "These runs were for 7 cuts of its faces together."]}}